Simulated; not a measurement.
{"formula": "MgHgSn2As4", "space_group": "I-4", "property": "electronic permittivity and Born charges", "method": {"name": "HSE06 perturbation theory, with the ions held, on the structure from r²SCAN+rVV10", "program": "dft", "known_error": "In our tests of HSE06 on 19 crystals without moments, the electronic permittivity was typically 2% from the measured one, and at worst 35% too low."}, "notes": ["The structure's stability wasn't tested in HSE06.", "The remaining notes are on the crystal's structure and ground state.", "The ground state's two gaps alone don't show whether spin–orbit coupling has inverted the bands."], "caution": "Some of these results are doubtful; see the notes after them.", "structure": {"cell": {"a": 6.095, "c": 11.921}, "sites": [["Mg", "2a", 0, 0, 0], ["Hg", "2c", 0, 0.5, 0.25], ["Sn", "2b", 0, 0, 0.5], ["Sn", "2d", 0, 0.5, 0.75], ["As", "8g", 0.2467, 0.2518, 0.8766]], "relaxed_in": "r²SCAN+rVV10", "starting_structure": "a calculated one from the Open Quantum Materials Database"}, "values": {"electronic_permittivity": null, "refractive_index": null, "principal_refractive_indices": null, "birefringence": null, "reflectance_below_the_gap": null, "electronic_polarisability_Å3_per_formula_unit": null, "electronic_permittivity_tensor": null, "born_charges_e": null}, "ground_state": {"method": "r²SCAN+rVV10", "program": "dft", "energy_above_hull_meV_per_atom": 13, "magnetic_order": "none"}, "notes_on_the_results": {"notes": ["The numbers that follow are only as calculated, and are too unsure to count as results. The response to a field didn't converge with the k-points of our usual mesh, and no finer one was run.", "Electronic permittivity ε∞, with the ions held: 11.41 in the plane of a and b and 11.91 along c, with a mean of 11.58. Well below the gap and above the vibrations, the mean gives a refractive index of 3.402, and the birefringence is 0.073, with the higher index for a field along c.", "Born charges in e, as means over directions: Mg +1.81 (principal values +1.59, +1.92 and +1.92), Hg +2.90, Sn1 +2.37 (principal values +2.18, +2.18 and +2.75), Sn2 +2.39, As −2.37 (principal values −2.58, −2.36 and −2.16).", "Where the gap without exact exchange is narrow or closed, as it is here, HSE06's electronic permittivity can be far off.", "Spin–orbit coupling more than halves the gap in r²SCAN+rVV10, so these values, which leave it out, may be far off.", "The remaining notes are on the crystal's structure and ground state.", "In r²SCAN+rVV10, a gap as narrow as this crystal's is often half the real one, or less."]}, "run_times": {"this_property": ["HSE06 single point (8 atoms, 36 k-points): 18 s on 16 vCPUs (AMD EPYC).", "HSE06 DFPT permittivity and Born charges with their ground state (8 atoms, 36 k-points): 18 min on 16 vCPUs (AMD EPYC).", "Together these used 4.9 vCPU-hours."]}}